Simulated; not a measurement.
{"formula": "NiCu", "space_group": "C2/m", "property": "magnetocrystalline anisotropy and orbital moments", "method": {"name": "r²SCAN with spin–orbit coupling, in the projected form, by second variation, summed by tetrahedra", "program": "dft", "known_error": "On 20 ferromagnetic metals in our tests, given their measured structures and orders, it had the measured easy direction for 16 and the anisotropy constant within a factor of two for 10, but another order can reverse its sign. r²SCAN has no unique form for spins that can tilt. On 60 random magnets with small cells, in the DFT code but with smearing, older PAW data and coarser k-meshes, the spin–orbit part in its multicollinear form, which we trust less, differed from the projected form's by a median of 21%, and had the other sign for 6. In the projected form, second variation came within 10% of self-consistent runs for 56 of the 58 of those that had both."}, "notes": ["The anisotropy is for 0 K, and includes the dipolar energy. We haven't tested the orbital moments against measurements."], "caution": "The crystal's structure or ground state is in some doubt; see the notes after the results.", "structure": {"cell": {"a": 9.123, "b": 2.48, "c": 4.327, "beta": 116.84}, "sites": [["Ni", "4i", 0.1282, 0, 0.463], ["Cu", "4i", 0.3766, 0, 0.0436]], "relaxed_in": "r²SCAN", "starting_structure": "a calculated one from the Alexandria database"}, "values": {"anisotropy_constant_MJ_per_m3": 0.24, "anisotropy_energy_meV_per_magnetic_atom": 0.033, "easy_axis": "b", "hard_axis": "[0.15 0 1]", "direction_is_clear_of_the_k_point_error": true, "orbital_moments_μB": {"spins along b": {"Ni": 0.042}, "spins along [301]": {"Ni": 0.037}}}, "ground_state": {"method": "r²SCAN", "program": "dft", "energy_above_hull_meV_per_atom": 65, "magnetic_order": "antiferromagnetic"}, "notes_on_the_results": {"notes": ["In the calculated order, spins are parallel out to 3.52 Å, and opposed in all of the Ni–Ni pairs at 3.61 Å and in none at 4.27 Å. The real crystal's pattern can be another.", "Spin–orbit coupling is added to the collinear state by second variation. In r²SCAN the spin moments within atomic spheres are Ni ±0.49 μB.", "The easiest direction is b. Spins along [301] cost 0.0328 meV per magnetic atom more, and along [0.15 0 1], the hardest, 0.0562. The barrier between the first two is K = 0.241 MJ/m³, to within about 0.009 from the k-points and how they are summed.", "In meV per magnetic atom, the energy along [301] less that along b is made of +0.0302 from spin–orbit coupling in second variation with smearing, +0.0024 from removing the smearing and +0.0002 from the dipolar fields between the atoms (without a sample's shape). Half the change in each element's spin–orbit energy is Ni +0.0351, Cu −0.0053. That splits what two elements cause together equally between them, and would add up to the first part if second order were exact.", "Orbital moments are means over a site's atoms, projected on orthogonalised (Löwdin) atomic orbitals, in second variation, and positive where parallel to the atom's spin.", "The dipolar part is summed over the spin density of the run without spin–orbit coupling. It leaves out each atom's field on itself, taking an atom to be all the points that lie nearest to it.", "In its projected form, r²SCAN sees the spin density only along the direction that is being tested, so a tilt of the spins away from that direction has no exchange field.", "The finest k-mesh has 4,096 points. The directions' energies are summed on it by tetrahedra, which have no smearing but converge more slowly with the k-mesh. The density, the spin and orbital moments and the elements' shares have a Gaussian smearing of 0.1 eV. The PAW data and the cutoff, of 528 eV, are the defaults of the DFT code.", "The remaining notes are on the crystal's structure and ground state.", "Another structure of this formula, one from the Materials Project in space group R-3m, lies 26 meV per atom below the crystal.", "DFT often gives a metal weak moments that the real one lacks, so this one's may not be real."]}, "run_times": {"this_property": ["r²SCAN single point (8 atoms, 512 k-points, spin-polarised): 30 s on 8 vCPUs (Intel Xeon).", "NumPy and SciPy, dipolar sum over the spin density: 3 s on 8 vCPUs (Intel Xeon).", "r²SCAN single point with force-theorem magnetic anisotropy, continued from the converged state, 2 runs (8 atoms, 512 k-points, spin-polarised): 94 s and 7.0 min (4,096-point k-mesh for the non-self-consistent bands) on 8 vCPUs (Intel Xeon).", "Together these used 73 vCPU-minutes."]}}